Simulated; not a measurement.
{"formula": "RbK2GdCr2O8", "space_group": "C2", "property": "Bader charges", "method": {"name": "r²SCAN+U (U = 1 eV on Cr), with Bader's analysis of the density", "program": "our DFT code", "known_error": "In our tests on over 100 crystals, our DFT code's and VASP's mean charges of an element differed by 0.01 e in the median, and by about 0.3 e at most, in perchlorates, where our DFT code's match a calculation with all the electrons."}, "notes": ["Sites are numbered by element in the order of the structure's list, and are given only where an element's atoms differ by 0.05 e or more.", "A Bader charge is not an oxidation state: in a salt it's usually smaller, and in an alloy it also counts how the atoms share the space.", "Our own script averages the atoms' charges, and gives any maximum of the density on a bond between two like atoms of a non-metal or metalloid to those atoms.", "The remaining notes are on the crystal's structure and ground state.", "In our tests on oxides, the gap in r²SCAN with a U missed measured ones by 0.5 eV on average, and was about as often too wide as too narrow.", "r²SCAN+U can choose the wrong magnetic order, or give one to a crystal that really has none.", "With a U, an order of the d orbitals can distort a crystal far more than it really does."], "caution": "The crystal's structure or ground state is in some doubt; see the notes after the results.", "values": {"mean_charges_e": {"Rb": 0.88, "K": 0.86, "Gd": 2.19, "Cr": 2.09, "O": -1.12}, "charges_of_unlike_sites_e": {"O1": -1.16, "O2": -1.18, "O3": -0.97, "O4": -1.17}, "mean_basin_volumes_Å3": {"Rb": 26.1, "K": 18.9, "Gd": 14.5, "Cr": 7.8, "O": 17.2}}, "structure": {"cell": {"a": 10.264, "b": 5.935, "c": 7.618, "beta": 90.05}, "sites": [["Rb", "2a", 0, 0, 0], ["K", "4c", 0.1674, 0.5209, 0.3192], ["Gd", "2b", 0, 0.0199, 0.5], ["Cr", "4c", 0.1663, 0.5233, 0.7639], ["O", "4c", 0.0882, 0.2904, 0.6839], ["O", "4c", 0.0885, 0.7556, 0.6732], ["O", "4c", 0.1686, 0.5582, 0.976], ["O", "4c", 0.1792, 0.0247, 0.3252]], "relaxed_in": "r²SCAN+U (U = 1 eV on Cr)", "starting_structure": "a calculated one from the Open Quantum Materials Database"}, "ground_state": {"method": "r²SCAN+U", "program": "our DFT code", "energy_above_hull_meV_per_atom": 73, "magnetic_order": "ferromagnetic", "kind_of_order_is_decided_in_this_method": false}, "notes_on_the_results": {"notes": ["The remaining notes are on the crystal's structure and ground state.", "The crystal's relaxation began in space group P-3m1 with 14 atoms in the primitive cell, and didn't keep that symmetry.", "The magnetic order is undecided, since the lowest states are too close to rank with confidence."]}, "run_times": {"this_property": ["Our DFT code, r²SCAN+U single point with Bader charges (14 atoms, 196 k-points, spin-polarised): 1.9 min on 16 vCPUs (Intel Xeon)."]}}